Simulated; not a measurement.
{"title": "Infrared bands of the groups that end Ge(111), with one Cl on each top Ge atom", "sort": "a face's ending", "surface": "Ge(111), with one Cl on each top Ge atom", "series": [{"series": "faces that are ended with Cl", "what_changes": "the surface", "here": "Ge(111), with one Cl on each top Ge atom"}], "method": {"structures": "The slab was cut from the bulk crystal, with 3 bilayers and an H-capped back. The lowest bilayer and its H are held. r²SCAN+rVV10 in our DFT code relaxed the slab. The periodic cell is 12.00 by 12.00 Å at 120°, with about 10 Å of vacuum along z. For this record each method relaxed all but the 27 held atoms again, in that same cell, by our quasi-Newton optimiser on VASP's forces, to 0.015 eV/Å unless a doubt says otherwise.", "dft": "Plane-wave PAW DFT in VASP 6.6.1, with a cutoff of 520 eV, a 2×2 mesh of k-points shifted from Γ by 0.5 and 0.5 of a step, Gaussian smearing of 0.01 eV, a dipole correction, and no spin unless a note says so. The slab's Ge has no semicore shells, but for some or all of the atoms that move. A value is r²SCAN+rVV10's unless it names another method.", "vibrations": "Each method's force constants are from central differences of its forces, at ±0.03 Å, or ±0.015 Å for an H on C, N, O, F or another H. Only the atoms whose positions are listed move: the top's ending groups, and usually the atoms that hold them. The others are held in place, and atoms that a translation of the slab relates share their constants.", "bands": "A band gathers nearby modes with one assignment, and gives their summed intensity and their mean wavenumber, weighted by the intensities of r²SCAN+rVV10's modes. Another method's modes, and those with every moving H replaced by D, are matched by overlap, and left out where that is poor. Modes under 300 cm⁻¹ aren't given, nor the slab's own, nor most that are dark because like groups move out of phase. A band's coupling is the kinetic energy that the held neighbours would have as free masses, as a share of its own. It's stated from 4%, where the band is less sure, and the band is left out from 8%, or from 30% for a ligand's own motion. Some that are given still lie among the slab's own phonons, and would mix with them.", "assignments": "Our code makes the assignments, by each bond's share of the potential energy and the bends' kinetic energies. Shares are rough for bends, and for bonds in a ring or a bridge, so a name with a share under half is unsure too. “On” lists a group's bonded neighbours, and a dash says nothing of a bond's order. A force constant is the Cartesian one between the bond's two atoms, along the bond, and not a valence one.", "intensities": "An intensity is the usual double-harmonic one, per mole of cells, for only the named directions of the field. The normal one is from the slope of the whole cell's dipole, so it includes the slab's screening, and is that for a field in the vacuum. That slope is found from the forces in fields of ±0.1 V/Å. No in-plane one is given for a structure with spin, a gap under 0.5 eV or Born charges that failed our checks, where a band that looks weak may be strong for a field along the surface."}, "known_errors": ["Against 31 measured bands of groups on semiconductors, r²SCAN+rVV10's wavenumbers (with anharmonicity for stretches of H, and otherwise harmonic) are a median 0.6% off, or 12 cm⁻¹, with 12 too high. 30 are within 6%, and the worst is 7% off. Of 23 differences of 20 cm⁻¹ or more between like bands, 23 have the right sign, and their median error is 30%. That passed our marks, which were a median of 2.5%, nine in ten within 6%, four signs in five, and differences to 50%.", "Intensities weren't checked on surfaces. In 21 measured bands of 8 small gases, r²SCAN+rVV10's are a median 18% off, and lie between 0.7 and 1.6 times the measured ones, which are themselves unsure by 10 to 20%.", "On 10 structures, letting one more shell of atoms move moved the bands above 1200 cm⁻¹ by a median of under 0.1% (at most 0.9%), and moved or split the lower ones by a median 0.7% (at most 7.4%). The former's intensities of over 10 km/mol changed by a median of under 1% (at most 87%).", "On 10 structures, a cutoff of 800 eV with finer grids (or on a metal a finer k-mesh and semicore shells) moved the bands above 1200 cm⁻¹ by a median 0.4% (at most 0.9%), and moved or split the lower ones by a median 0.2% (at most 2.1%). The former's intensities of over 10 km/mol changed by a median 3% (at most 25%).", "Wavenumbers are unscaled, and are for this one structure at rest, with its periodic images moving in phase. Overtones, Fermi resonances, line widths, temperature, other conformers and sites, and coupling to groups that are held are all left out."], "on_this_surface": {"moving_atoms": "Ge₉Cl₉", "modes_given": "9 of 54", "bands": [{"assignment": "Ge–Cl stretch of Cl on Ge", "at": "Cl64 Cl65 Cl66 Cl67 Cl68 Cl69 Cl70 Cl71 Cl72", "modes": 9, "harmonic_per_cm": {"r²SCAN+rVV10": 434, "rev-vdW-DF2": 414, "PBEsol": 425}, "range_per_cm": [401, 435], "normal_intensity_km_per_mol": {"r²SCAN+rVV10": 53, "rev-vdW-DF2": 45, "PBEsol": 47}, "bond_Å": {"r²SCAN+rVV10": 2.156, "rev-vdW-DF2": 2.174, "PBEsol": 2.156}, "force_constant_eV_per_Å2": 13.4}], "agreement": "rev-vdW-DF2's wavenumbers lie a mean 4.6% below r²SCAN+rVV10's. PBEsol's wavenumbers lie a mean 2.1% below r²SCAN+rVV10's.", "positions_Å": "Ge46 4.00 6.93 13.60; Ge47 -4.00 0.00 13.60; Ge48 -6.00 3.46 13.60; Ge49 -4.00 6.93 13.60; Ge50 0.00 0.00 13.60; Ge51 -2.00 3.46 13.60; Ge52 0.00 6.93 13.60; Ge53 -2.00 10.39 13.60; Ge54 2.00 3.46 13.60; Cl64 4.00 6.93 15.76; Cl65 -4.00 0.00 15.76; Cl66 -6.00 3.46 15.76; Cl67 -4.00 6.93 15.76; Cl68 0.00 0.00 15.76; Cl69 -2.00 3.46 15.76; Cl70 0.00 6.93 15.76; Cl71 -2.00 10.39 15.76; Cl72 2.00 3.46 15.76"}, "run_times": ["r²SCAN+rVV10 relaxation in VASP, after a rough warm-up in PBEsol (72 atoms): 1,303 s on 32 vCPUs (AMD EPYC).", "r²SCAN+rVV10 force constants and dipole derivatives by finite differences in VASP, after a rough warm-up in PBEsol, 2 runs (72 atoms): 2,539 to 2,555 s each on 32 vCPUs (AMD EPYC).", "r²SCAN+rVV10 forces in two fields along the normal in VASP, after a rough warm-up in PBEsol (72 atoms): 842 s on 32 vCPUs (AMD EPYC).", "rev-vdW-DF2 relaxation in VASP, after a rough warm-up in PBEsol (72 atoms): 825 s on 16 vCPUs (AMD EPYC).", "rev-vdW-DF2 force constants and dipole derivatives by finite differences in VASP, after a rough warm-up in PBEsol, 2 runs (72 atoms): 2,508 to 2,955 s each on 16 vCPUs (AMD EPYC).", "rev-vdW-DF2 forces in two fields along the normal in VASP, after a rough warm-up in PBEsol (72 atoms): 998 s on 16 vCPUs (AMD EPYC).", "PBEsol relaxation in VASP, after a rough warm-up in PBEsol (72 atoms): 583 s on 16 vCPUs (AMD EPYC).", "PBEsol force constants and dipole derivatives by finite differences in VASP, after a rough warm-up in PBEsol, 2 runs (72 atoms): 1,460 to 1,468 s each on 16 vCPUs (AMD EPYC).", "PBEsol Born charges by perturbation theory in VASP, after a rough warm-up in PBEsol (72 atoms): 3,326 s on 16 vCPUs (Intel Xeon).", "PBEsol forces in two fields along the normal in VASP, after a rough warm-up in PBEsol (72 atoms): 756 s on 16 vCPUs (Intel Xeon)."]}